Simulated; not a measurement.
{"formula": "CePd2Al", "space_group": "Pnma", "property": "altermagnetism and spin splitting", "method": {"name": "r²SCAN", "program": "dft", "known_error": "Its classing of a given order agreed with a second analysis for all 137 antiferromagnets in our tests, so it is as sure as the calculated order and structure."}, "notes": ["The remaining notes are on the crystal's structure and ground state.", "r²SCAN leaves the 4f electron of trivalent Ce at the Fermi level, which can make an insulator a metal. A partly filled 4f shell has several states in r²SCAN, and a calculation can end in one that is up to 0.1 eV per atom above the lowest.", "r²SCAN can give a metal moments that are too large, or that the real one lacks, and can choose the wrong order."], "caution": "The crystal's structure or ground state is in some doubt; see the notes after the results.", "structure": {"cell": {"a": 7.566, "b": 6.946, "c": 5.931}, "sites": [["Ce", "4c", 0.0352, 0.25, 0.1588], ["Pd", "8d", 0.1759, 0.0514, 0.5867], ["Al", "4c", 0.3806, 0.25, 0.8409]], "relaxed_in": "r²SCAN", "starting_structure": "a calculated one from the Materials Project"}, "values": {"is_altermagnet": false, "largest_spin_moment_within_a_sphere_μB": 0.91, "best_other_order_less_best_altermagnet_meV_per_magnetic_atom": -10}, "ground_state": {"method": "r²SCAN", "program": "dft", "energy_above_hull_meV_per_atom": 0, "magnetic_order": "antiferromagnetic", "kind_of_order_is_decided_in_this_method": false}, "notes_on_the_results": {"notes": ["In the calculated order, spins are parallel out to 3.93 Å, and opposed in half of the Ce–Ce pairs at 3.99 Å and in half at 5.36 Å. The real crystal's pattern can be another.", "It isn't an altermagnet, since a translation takes one spin's atoms to the other's, which makes the two spins' bands the same at every k-point. Of the orders that were searched, the best altermagnet lies 10 meV per Ce higher. That compares the best order of each sort on the structure and k-points of the search's rougher runs, and so leaves out what each gains by relaxing.", "The remaining notes are on the crystal's structure and ground state.", "The magnetic order is undecided, since the lowest states are too close to rank with confidence."]}}